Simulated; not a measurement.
{"formula": "NaLi6TaO6", "space_group": "R-3m", "property": "orbital make-up of the electronic states", "method": {"name": "r²SCAN, with Löwdin's projections of the states", "program": "our DFT code", "known_error": "In our tests on 61 crystals, our DFT code and VASP agreed within 0.05 eV on a centre and 1 point on a share nine times in ten, but another choice of orbitals often changes a share by 10 to 60% of itself, and typically moves a centre by 0.1 eV, or by 0.3 for an early metal's d and 0.7 for a metal's p."}, "notes": ["Our DFT code projects the states on free atoms' orbitals, made orthogonal by Löwdin's method, and our own script averages over energy, so counts and shares are approximate.", "A shell's centre is the mean energy of the middle 80% of its filled states, over all its element's atoms, and its marks are the means around their 10% and 90% points. Its count includes its share of the bonds, so a formally empty shell has one too.", "What a shell has below the lowest energy that is counted, as in the 2s bands of N, O and F, is left out, so its count can be short.", "Energies are from the valence-band top, and states are counted down to −12 eV. A shell may have gaps between its marks, so its centre is a mean and needn't be a level. Weight in a distant band can pull a mark far out, and the centre too.", "The shares of the highest filled and the lowest empty state are means over any states that are degenerate with them. Those within 0.3 eV can differ, since a flatter band nearby can outweigh that state.", "These states are calculated without spin–orbit coupling, which would split Ta 5d.", "The remaining notes are on the crystal's structure and ground state.", "In a wide-gap oxide of Ti, V, Nb, Ta, Mo or W, the gap in r²SCAN is typically 0 to 15% below the measured edge of absorption, by our tests."], "caution": "Some of these results are doubtful; see the notes after them.", "structure": {"cell": {"a": 8.136, "c": 7.129}, "sites": [["Na", "3a", 0, 0, 0], ["Li", "18g", 0.3452, 0, 0.5], ["Ta", "3b", 0, 0, 0.5], ["O", "18h", 0.1192, 0.8808, 0.6541]], "relaxed_in": "r²SCAN", "starting_structure": "a calculated one, made by putting other elements into a structure from the Materials Project or the Crystallography Open Database and relaxing it with the learned potential PET-OMat"}, "values": {"filled_shells": {"Ta 5d": {"electrons_per_atom": 2.4, "centre_eV": -3.32, "lower_mark_eV": -3.8, "upper_mark_eV": -2.6}, "O 2p": {"electrons_per_atom": 5.2, "centre_eV": -1.77, "lower_mark_eV": -3.5, "upper_mark_eV": -0.4}}, "shares_within_0.3_eV_of_the_valence_band_top_percent": {"O 2p": 98, "the rest": 2}, "shares_within_0.3_eV_of_the_conduction_band_bottom_percent": {"Ta 5d": 33, "O 2p": 13, "the rest": 54}, "shares_of_the_highest_filled_state_percent": {"O 2p": 99, "the rest": 1}, "shares_of_the_lowest_empty_state_percent": {"Ta 5d": 15, "O 2p": 8, "the rest": 77}}, "ground_state": {"method": "r²SCAN", "program": "our DFT code", "energy_above_hull_meV_per_atom": 19, "magnetic_order": "none"}, "notes_on_the_results": {"notes": ["The rest of the states lies in shells that aren't named, such as most elements' outer s, or in no orbital, as between the atoms. At the conduction-band bottom it is so large that the named shells are a poor description. Most metals' empty p shells aren't projected on, so their neighbours' counts and shares take in part of that weight."]}, "run_times": {"this_property": ["Our DFT code, r²SCAN single point with density of states (14 atoms, 5×5×5 k-mesh, 11×11×11 k-mesh for the density of states): 9 s on 16 vCPUs (Intel Xeon)."]}}